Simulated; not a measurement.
{"formula": "KBiSn2Br8", "space_group": "P2/m", "property": "refractive index and optical absorption", "method": {"name": "r²SCAN+rVV10 by independent particles, moved to HSE06's gap, without excitons, local fields, phonons or spin–orbit coupling", "program": "dft", "known_error": "In our tests on 54 crystals with direct gaps over 1.2 eV, it missed the refractive index measured below the gap by 3% on average, while Abbe numbers were about a quarter too high, and absorption near the edge was often only half the measured."}, "notes": ["If p, d or f levels of Bi form a band edge, spin–orbit coupling mixes them, which can shrink the spread between polarisations.", "The onsets share the error of HSE06's gap. In our tests on 56 compounds of Tl, Pb or Bi, HSE06 without spin–orbit coupling missed the measured gap by 0.5 eV on average, and was usually too wide.", "If this is a halide perovskite, its gap with the coupling is far too narrow: in our tests by 0.5 eV with germanium, and in static cubic cells by 1.1 to 2.1 with tin and 1.5 with lead.", "Coordinates of k are in the reciprocal axes of the conventional cell.", "The remaining notes are on the crystal's structure and ground state.", "Without spin–orbit coupling, the gap in r²SCAN+rVV10 of a compound of Pb, Bi or Po can be far wider than the real one, as it is in PbTe and Bi₂Te₃.", "With spin–orbit coupling a gap in r²SCAN+rVV10 is usually too narrow, so it needn't be nearer the real one than the gap without."], "caution": "Some of these results are doubtful; see the notes after them.", "structure": {"cell": {"a": 6.787, "b": 8.836, "c": 7.107, "beta": 90.91}, "sites": [["K", "1a", 0, 0, 0], ["Bi", "1b", 0, 0.5, 0], ["Sn", "2l", 0.5, 0.2477, 0.5], ["Br", "2m", 0.2635, 0, 0.6297], ["Br", "2n", 0.2298, 0.5, 0.6629], ["Br", "4o", 0.2587, 0.2721, 0.1503]], "relaxed_in": "r²SCAN+rVV10", "starting_structure": "a calculated one from the Alexandria database"}, "values": {"refractive_index_at_long_wavelengths": 2.24, "electronic_permittivity": 5.0, "refractive_index_at_589_nm": 2.45, "refractive_index_at_589_nm_by_polarisation": {"along b": 2.34, "at 38° from a": 2.41, "at 39° from c": 2.6}, "birefringence_at_long_wavelengths": 0.113, "birefringence_at_589_nm": 0.254, "abbe_number": null, "onset_of_direct_absorption_at_1_per_μm_eV": 2.57, "onset_above_band_gap_eV": 0.32, "onset_of_direct_absorption_at_10_per_μm_eV": 2.92, "direct_absorption_at_589_nm_per_μm": 0, "efficiency_of_an_ideal_solar_cell_0.5_μm_thick_by_direct_absorption_percent": 9.4}, "ground_state": {"method": "r²SCAN+rVV10", "program": "dft", "energy_above_hull_meV_per_atom": 55, "magnetic_order": "none"}, "notes_on_the_results": {"notes": ["Every transition is moved up by 0.41 eV, which makes the least direct gap 2.57 eV, as in HSE06. The band gap in HSE06 is 2.26 eV, and without phonons nothing is absorbed between the two.", "The transition across r²SCAN+rVV10's least direct gap, at the zone-boundary point k = (0.5, 0, 0), is allowed: its Kane energy 2|p|²/m is 2.27 eV, as a mean over polarisations.", "Some polarisation reaches 1 per μm at 2.57 eV, and at 2.89 eV all of them do, a spread of 0.32 eV. The first polarisation lies at 23° from c and the last at 34° from a, 78° apart.", "Up to 10 eV, the mean ε₂, smoothed by 0.1 eV, has a peak of 9.9 at 5.0 eV.", "The mean index rises by 0.3483 from 656 to 486 nm, for an Abbe number of 4.2, which doesn't count, since the crystal absorbs at or near those wavelengths.", "Sunlight (AM1.5G) offers 9.6 mA/cm² above the band gap of 2.26 eV, of which a film 500 nm thick on a mirror, with no reflection at its front, absorbs 5.3 by direct transitions. With only the radiative loss of a perfect absorber with that gap, a film's efficiency would be 9.4%. With so indirect a gap a real film also absorbs with a phonon's help, as silicon does, and could be far more efficient.", "Spin–orbit coupling, which is left out, narrows the least direct gap by 0.66 eV, and may move the onsets by as much. The absorption at 589 nm could then be much stronger. A solar cell's efficiency could be far from this one."]}, "run_times": {"this_property": ["HSE06 single point with band energies (12 atoms, 24 k-points, bands at 5 k-points): 23 s on 16 vCPUs (Intel Xeon).", "r²SCAN+rVV10 single point with independent-particle optics (12 atoms, 48 k-points, 127 bands, k·p interpolation between the k-points): 2.1 min on 4 vCPUs (Intel Xeon).", "r²SCAN+rVV10 single point with independent-particle optics (12 atoms, 48 k-points, 1 k-point for the optics, 25 empty bands): 58 s on 4 vCPUs (Intel Xeon).", "Together these used 18 vCPU-minutes."]}}